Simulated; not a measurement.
{"series": "The ions of ZrCl₃₋ₙIₙ, in the gas", "what_changes": "the number of Cl ligands that I replaces, n", "about": "These values are gathered from the members' own records, and the series may have further members that aren't given here. A pair of members is compared in the methods that have both. The methods disagree on it if two put it in opposite orders, each by more than any stated margin, and it's otherwise too close to tell if one is within that margin. Signs are counted likewise. A percentage is null where the mean size is within the margin. Agreement between methods doesn't show that they're right.", "quantities": [{"quantity": "the vertical ionisation energy, in eV", "methods_and_checks": ["Single points in PySCF, in a triple-zeta basis with diffuse functions (quadruple zeta for CCSD(T)), on ωB97X-D3(BJ) structures, with a shared spin–orbit shift and, unless the value is vertical, zero-point energy. A member may never have been made. The check that follows covers only the members that are marked as within it. On 24 measured vertical ionisation energies of transition metals' compounds (d⁰ and d¹⁰ halides and oxides, metallocenes and two carbonyls), ωB97M-V is off by a mean of 0.22 eV (2.3%), which passes the limit of 5% that was set beforehand, as do its trends."], "members": [{"member": "ZrCl3", "note": "It's within the check.", "ωB97M-V": 8.09, "PBE0-D3(BJ)": 8.06, "r²SCAN-D4": 8.0, "B2GP-PLYP-D3(BJ)": 8.03, "CCSD(T)": 8.08}, {"member": "ZrCl2I", "note": "It's within the check.", "ωB97M-V": 7.92, "PBE0-D3(BJ)": 7.83, "r²SCAN-D4": 7.77, "B2GP-PLYP-D3(BJ)": 7.77, "CCSD(T)": 7.82}, {"member": "ZrI3", "note": "It's within the check.", "ωB97M-V": 7.63, "PBE0-D3(BJ)": 7.46, "r²SCAN-D4": 7.4, "B2GP-PLYP-D3(BJ)": 7.32, "CCSD(T)": 7.41}], "agreement": {"margin": 0.05, "all methods": {"on_each_member's_sign": {"agree": 3, "disagree": 0}, "on_each_pair's_order": {"agree": 3, "disagree": 0}}, "PBE0-D3(BJ) against ωB97M-V": {"on_each_member's_sign": {"agree": 3, "disagree": 0}, "on_each_pair's_order": {"agree": 3, "disagree": 0}, "mean_difference": -0.0967, "mean_absolute_difference_as_percent_of_the_mean_size": 1.2, "mean_absolute_difference_in_changes_between_members_as_percent_of_their_mean_size": 30.4}, "r²SCAN-D4 against ωB97M-V": {"on_each_member's_sign": {"agree": 3, "disagree": 0}, "on_each_pair's_order": {"agree": 3, "disagree": 0}, "mean_difference": -0.157, "mean_absolute_difference_as_percent_of_the_mean_size": 2.0, "mean_absolute_difference_in_changes_between_members_as_percent_of_their_mean_size": 30.4}, "B2GP-PLYP-D3(BJ) against ωB97M-V": {"on_each_member's_sign": {"agree": 3, "disagree": 0}, "on_each_pair's_order": {"agree": 3, "disagree": 0}, "mean_difference": -0.173, "mean_absolute_difference_as_percent_of_the_mean_size": 2.2, "mean_absolute_difference_in_changes_between_members_as_percent_of_their_mean_size": 54.3}, "CCSD(T) against ωB97M-V": {"on_each_member's_sign": {"agree": 3, "disagree": 0}, "on_each_pair's_order": {"agree": 3, "disagree": 0}, "mean_difference": -0.11, "mean_absolute_difference_as_percent_of_the_mean_size": 1.4, "mean_absolute_difference_in_changes_between_members_as_percent_of_their_mean_size": 45.7}}}, {"quantity": "the adiabatic ionisation energy, in eV", "methods_and_checks": ["Single points in PySCF, in a triple-zeta basis with diffuse functions (quadruple zeta for CCSD(T)), on ωB97X-D3(BJ) structures, with a shared spin–orbit shift and, unless the value is vertical, zero-point energy. A member may never have been made. Each ion has the lowest form that any start reached. Other isomers weren't searched for, and may lie lower. The check that follows covers only the members that are marked as within it. On 23 measured adiabatic ionisation energies of transition metals' compounds (small oxides, carbonyls, Cp compounds and three monofluorides), ωB97M-V is off by a mean of 0.22 eV (2.9%), which passes the limit of 5% that was set beforehand, as do its trends."], "members": [{"member": "ZrCl3", "ωB97M-V": 7.89, "PBE0-D3(BJ)": 7.81, "r²SCAN-D4": 7.77, "B2GP-PLYP-D3(BJ)": 7.83, "CCSD(T)": 7.88}, {"member": "ZrCl2I", "ωB97M-V": 7.77, "PBE0-D3(BJ)": 7.64, "r²SCAN-D4": 7.61, "B2GP-PLYP-D3(BJ)": 7.61, "CCSD(T)": 7.7}, {"member": "ZrI3", "ωB97M-V": 7.55, "PBE0-D3(BJ)": 7.35, "r²SCAN-D4": 7.34, "B2GP-PLYP-D3(BJ)": 7.23, "CCSD(T)": 7.38}], "agreement": {"margin": 0.05, "all methods": {"on_each_member's_sign": {"agree": 3, "disagree": 0}, "on_each_pair's_order": {"agree": 3, "disagree": 0}}, "PBE0-D3(BJ) against ωB97M-V": {"on_each_member's_sign": {"agree": 3, "disagree": 0}, "on_each_pair's_order": {"agree": 3, "disagree": 0}, "mean_difference": -0.137, "mean_absolute_difference_as_percent_of_the_mean_size": 1.8, "mean_absolute_difference_in_changes_between_members_as_percent_of_their_mean_size": 35.3}, "r²SCAN-D4 against ωB97M-V": {"on_each_member's_sign": {"agree": 3, "disagree": 0}, "on_each_pair's_order": {"agree": 3, "disagree": 0}, "mean_difference": -0.163, "mean_absolute_difference_as_percent_of_the_mean_size": 2.1, "mean_absolute_difference_in_changes_between_members_as_percent_of_their_mean_size": 26.5}, "B2GP-PLYP-D3(BJ) against ωB97M-V": {"on_each_member's_sign": {"agree": 3, "disagree": 0}, "on_each_pair's_order": {"agree": 3, "disagree": 0}, "mean_difference": -0.18, "mean_absolute_difference_as_percent_of_the_mean_size": 2.3, "mean_absolute_difference_in_changes_between_members_as_percent_of_their_mean_size": 76.5}, "CCSD(T) against ωB97M-V": {"on_each_member's_sign": {"agree": 3, "disagree": 0}, "on_each_pair's_order": {"agree": 3, "disagree": 0}, "mean_difference": -0.0833, "mean_absolute_difference_as_percent_of_the_mean_size": 1.1, "mean_absolute_difference_in_changes_between_members_as_percent_of_their_mean_size": 47.1}}}, {"quantity": "the adiabatic electron affinity, in eV", "methods_and_checks": ["Single points in PySCF, in a triple-zeta basis with diffuse functions (quadruple zeta for CCSD(T)), on ωB97X-D3(BJ) structures, with a shared spin–orbit shift and, unless the value is vertical, zero-point energy. A member may never have been made. Each ion has the lowest form that any start reached. Other isomers weren't searched for, and may lie lower. The check that follows covers only the members that are marked as within it. On 36 measured adiabatic electron affinities of transition metals' compounds (mostly oxides and carbonyls, with only two halides), ωB97M-V is off by a mean of 0.20 eV (9.8%), which passes the limit of 12% that was set beforehand, as do its trends."], "members": [{"member": "ZrCl3", "note": "The methods disagree on the spin of ZrCl3⁻: the triplet is lower in PBE0-D3(BJ), by up to 0.02 eV. The relaxed ZrCl3⁻ is taken as the singlet in every method. In the reference determinant of B2GP-PLYP-D3(BJ), ZrCl3⁻ is a mixture of spins (⟨S²⟩ is 0.62, against 0.00 for a pure singlet), which makes B2GP-PLYP-D3(BJ) less sure.", "ωB97M-V": 1.42, "PBE0-D3(BJ)": 1.29, "r²SCAN-D4": 1.28, "B2GP-PLYP-D3(BJ)": 1.3, "CCSD(T)": 1.45}, {"member": "ZrCl2I", "note": "The singlet of ZrCl2I⁻ lies too close to its triplet to be sure of its spin.", "ωB97M-V": 1.6, "PBE0-D3(BJ)": 1.57, "r²SCAN-D4": 1.54, "B2GP-PLYP-D3(BJ)": 1.46, "CCSD(T)": 1.52}, {"member": "ZrI3", "note": "The singlet of ZrI3⁻ lies too close to its triplet to be sure of its spin.", "ωB97M-V": 1.91, "PBE0-D3(BJ)": 1.82, "r²SCAN-D4": 1.79, "B2GP-PLYP-D3(BJ)": 1.67, "CCSD(T)": 1.76}], "agreement": {"margin": 0.05, "all methods": {"on_each_member's_sign": {"agree": 3, "disagree": 0}, "on_each_pair's_order": {"agree": 3, "disagree": 0}}, "PBE0-D3(BJ) against ωB97M-V": {"on_each_member's_sign": {"agree": 3, "disagree": 0}, "on_each_pair's_order": {"agree": 3, "disagree": 0}, "mean_difference": -0.0833, "mean_absolute_difference_as_percent_of_the_mean_size": 5.1, "mean_absolute_difference_in_changes_between_members_as_percent_of_their_mean_size": 20.4}, "r²SCAN-D4 against ωB97M-V": {"on_each_member's_sign": {"agree": 3, "disagree": 0}, "on_each_pair's_order": {"agree": 3, "disagree": 0}, "mean_difference": -0.107, "mean_absolute_difference_as_percent_of_the_mean_size": 6.5, "mean_absolute_difference_in_changes_between_members_as_percent_of_their_mean_size": 16.3}, "B2GP-PLYP-D3(BJ) against ωB97M-V": {"on_each_member's_sign": {"agree": 3, "disagree": 0}, "on_each_pair's_order": {"agree": 3, "disagree": 0}, "mean_difference": -0.167, "mean_absolute_difference_as_percent_of_the_mean_size": 10.1, "mean_absolute_difference_in_changes_between_members_as_percent_of_their_mean_size": 24.5}, "CCSD(T) against ωB97M-V": {"on_each_member's_sign": {"agree": 3, "disagree": 0}, "on_each_pair's_order": {"agree": 3, "disagree": 0}, "mean_difference": -0.0667, "mean_absolute_difference_as_percent_of_the_mean_size": 5.3, "mean_absolute_difference_in_changes_between_members_as_percent_of_their_mean_size": 36.7}}}, {"quantity": "the peak of the total cross section for ionisation by electrons, in Å²", "methods_and_checks": ["The binary-encounter-Bethe (BEB) model, on PySCF's Hartree–Fock orbitals with its threshold moved to DFT's ionisation energy, or on G₀W₀'s levels from ωB97X-D3(BJ). Both have core potentials beyond Ne. On 1 measured peak cross section of a transition metal's compound, BEB on Hartree–Fock's levels is off by 0.30 Å² (2.0%), but that is too few to judge."], "members": [{"member": "ZrCl3", "BEB on Hartree–Fock's levels": 13.1, "BEB on G₀W₀'s levels": 14.7}, {"member": "ZrCl2I", "BEB on Hartree–Fock's levels": 15.2, "BEB on G₀W₀'s levels": 16.8}, {"member": "ZrI3", "BEB on Hartree–Fock's levels": 19.6, "BEB on G₀W₀'s levels": 21.5}], "agreement": {"BEB on G₀W₀'s levels against BEB on Hartree–Fock's levels": {"on_each_member's_sign": {"agree": 3, "disagree": 0}, "on_each_pair's_order": {"agree": 3, "disagree": 0}, "mean_difference": 1.7, "mean_absolute_difference_as_percent_of_the_mean_size": 10.6, "mean_absolute_difference_in_changes_between_members_as_percent_of_their_mean_size": 4.6}}}, {"quantity": "the mean static electronic polarisability, in Å³", "methods_and_checks": ["ωB97M-V without its VV10 term, in PySCF, with all electrons in x2c-TZVPPall and diffuse functions. The polarisability is the electronic part alone, from the dipole in small static fields. The check that follows covers only the members that are marked as within it. On 16 measured polarisabilities (of hydrides, halides, three metallocenes and OsO4), ωB97M-V is off by a mean of 0.31 Å³ (3.6%), which passes the limit of 6% that was set beforehand, as do its trends."], "members": [{"member": "ZrCl3", "ωB97M-V": 12.7}, {"member": "ZrCl2I", "ωB97M-V": 15.8}, {"member": "ZrI3", "ωB97M-V": 22.5}]}]}